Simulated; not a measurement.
{"formula": "SiP", "space_group": "Cmc2_1", "property": "the gap in a hybrid whose exact exchange follows the crystal's screening at every distance", "method": {"name": "a range-separated dielectric-dependent hybrid, starting from the crystal as relaxed in r²SCAN+rVV10", "program": "dft", "run_in": "DD-RSH-CAM", "in_general": "DD-RSH-CAM (Chen et al., 2018, Phys. Rev. Materials 2, 073803) has full exact exchange at short range, and at long range a share 1/ε∞, by r²SCAN. Elements beyond Ni bring spin–orbit coupling, except beside some lanthanides. Zero-point motion is omitted. On 37 semiconductors without O or Cu, at measured cells, its mean error was 0.16 eV, and plain HSE06's 0.22. Many oxides' gaps are 0.5 to 1 eV too wide. The DFT code gives the permittivity, the screening and the levels. Our own scripts fit the range, and find the band edges, taking levels between the k-mesh's points from a like hybrid of shorter range."}, "structure": {"cell": {"a": 3.518, "b": 20.508, "c": 13.827}, "sites": [["Si", "4a", 0, 0.0599, 0], ["Si", "4a", 0, 0.1707, 0.0416], ["Si", "4a", 0, 0.2021, 0.6129], ["Si", "4a", 0, 0.205, 0.4438], ["Si", "4a", 0, 0.4326, 0.9288], ["Si", "4a", 0, 0.4356, 0.0981], ["P", "4a", 0, 0.0004, 0.6401], ["P", "4a", 0, 0.1138, 0.3521], ["P", "4a", 0, 0.2311, 0.9018], ["P", "4a", 0, 0.3106, 0.6423], ["P", "4a", 0, 0.3444, 0.1897], ["P", "4a", 0, 0.4589, 0.3993]], "relaxed_in": "r²SCAN+rVV10", "starting_structure": "a measured one from the Crystallography Open Database"}, "values": {"band_gap_by_DD-RSH-CAM_in_eV": 1.97, "excess_of_the_least_direct_gap_over_the_band_gap_by_DD-RSH-CAM_in_eV": 0.12, "electronic_permittivity_by_r²SCAN": 8.47, "inverse_range_of_the_screening_in_Å⁻¹": 1.23}, "notes_on_the_results": {"notes": ["The DFT code calculated the crystal as relaxed in r²SCAN+rVV10, with no atom moved, and made its orbitals self-consistent in the dielectric-dependent hybrid DD-RSH-CAM. Here its share of exact exchange falls from 100% at short range to 11.8% at long range, and the rest is PBE's. The share is half way down when two electrons are 0.39 Å apart.", "The share at long range is the inverse of the electronic permittivity, which by perturbation theory in r²SCAN is 8.47, the mean of the principal values 6.66, 9.04 and 9.72.", "The inverse range, μ = 1.23 Å⁻¹, is fitted to the screening, as calculated at 2104 wavevectors in the random-phase approximation on r²SCAN's bands.", "Band gap in DD-RSH-CAM, without spin–orbit coupling: 1.97 eV, indirect, from a point near k = (0.07, 0.11, 0) to a point near k = (0.36, 0.93, 0). The least direct gap is 2.08 eV, at a point near k = (0, 0.28, 0). Here k is in the reciprocal axes of the conventional cell."]}, "run_times": {"this_calculation": ["r²SCAN DFPT permittivity and Born charges with their ground state (24 atoms, 40 k-points, 80-point k-mesh for the field's response in a reduced basis, 224-point k-mesh for the sum of the electric susceptibility): 1.9 min on 16 vCPUs (AMD EPYC).", "RPA@r²SCAN dielectric matrix at one q-point with its ground state (24 atoms, 3 k-points, 2,080 empty bands, 150 eV screening cutoff): 4.8 min on 16 vCPUs (Intel Xeon).", "DD-RSH-CAM single point (24 atoms, 40 k-points): 3.2 min on 32 vCPUs (Intel Xeon).", "DD-RSH-CAM's screened stand-in single point with band energies (24 atoms, 40 k-points, bands at 8 k-points): 3.6 min on 32 vCPUs (AMD EPYC).", "Together these used 5.4 vCPU-hours."]}}